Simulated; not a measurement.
{"formula": "Cu2HgGeSeS3", "space_group": "Cm", "property": "point defect", "of": {"defect": "Ni on Cu's site"}, "method": {"name": "HSE06 supercell at one k-point, with the atoms held where r²SCAN left them after a search in PBEsol, and corrected for its size", "program": "VASP 6.6.1, with our DFT code for the band gap and the permittivities, our DFT code for the step to the valence-band top, and pydefect 0.10.1 for the correction", "known_error": "Twelve levels of V to Ni in five semiconductors, none an oxide or halide, lay 0.2 eV too near the valence band on average and up to 0.75. Any check of this hybrid's levels against measurement, here or in the notes, used r²SCAN's step from the supercell's highest filled level to the valence-band top. None was repeated with the hybrid's own step, which is used here. That step is calculated in our DFT code, and is taken to be the same in VASP."}, "notes": ["Charges from +3 to −1 were calculated, in a supercell of 48 atoms whose images lie 10.3 Å apart. There, at one mean-value k-point, away from Γ, VASP relaxed 23 defect structures with PBEsol, and then, with r²SCAN, the best at each charge that the defect held. A relaxation stops, often at its first step in the second functional, once it is predicted to gain under 4 meV more in the first or 8 meV in the second, and that gain is counted. One that runs out of steps may have up to 50 meV left. The size correction (after Kumagai and Oba) uses a static permittivity of 12.9 to 16.3 by axis, from our DFT code's perturbation theory with r²SCAN. That functional gives this crystal a direct gap of only 0.24 eV, so the permittivity is a rough one, from a coarse k-mesh that avoids the points of high symmetry.", "Where Ni has a partly filled d or f shell, its levels are less sure, since its structures and spins come from semilocal functionals, and a hybrid too can misplace such a shell.", "Only the nearest neighbours are listed, so longer bonds may be left out.", "The remaining notes are on the crystal's structure and ground state.", "r²SCAN puts Cu's and Ag's filled d levels too high, so such a compound's gap is typically 0.6 to 1.1 eV too narrow, and can close."], "structure": {"cell": {"a": 7.894, "b": 7.877, "c": 6.596, "beta": 126.21}, "sites": [["Cu", "4b", 0, 0.2351, 0], ["Hg", "2a", 0.4911, 0, 0.4839], ["Ge", "2a", 0.9815, 0, 0.4806], ["Se", "2a", 0.3548, 0, 0.7649], ["S", "2a", 0.8938, 0, 0.7505], ["S", "4b", 0.3546, 0.2751, 0.2156]], "relaxed_in": "r²SCAN", "starting_structure": "a calculated one from the Open Quantum Materials Database"}, "values": {"host_band_gap_eV": 0.94, "stable_charges": [1, 0], "transition_levels": [{"charges": "+1/0", "above_valence_band_eV": 0.47, "below_conduction_band_eV": 0.47}]}, "ground_state": {"method": "r²SCAN", "program": "our DFT code", "energy_above_hull_meV_per_atom": 24, "magnetic_order": "none"}, "notes_on_the_results": {"notes": ["VASP then ran HSE06 on four of the defect's structures and on the perfect cell, with the atoms held. Those are the states that were stable in r²SCAN or might become so, with any other spin that lay lowest in PBEsol but that neither of the two could hold, and the hybrid hasn't tested any other charge. The valence-band top is the perfect cell's highest level, moved by HSE06's own step from its k-point to the true top, and the gap of 0.9 eV is HSE06's by our DFT code. These values leave out spin–orbit coupling, which hardly changes the ground state's gap. The step from the perfect cell's highest filled level to the valence-band top is 0.24 eV, by two HSE06 runs in our DFT code on r²SCAN's structures: the perfect supercell at its one k-point, and the crystal's own cell on a k-mesh. Having only one k-point shifts that level, usually downwards through the exact exchange, and counting the step from it cancels that error.", "As the Fermi level rises through the gap, the defect's charge goes from +1 to 0. (+1/0) lies 0.47 eV above the valence-band top and 0.47 eV below the conduction-band bottom. No negative state was found to be stable in the gap.", "Counting from the valence-band top, the study from r²SCAN's energies, in the same gap, has (+1/0) at 0.68 eV.", "At a charge of +1, with two unpaired electrons and 82% of the atoms' spin on one Ni, it has 3 S at 2.26 to 2.29 Å and 1 Se at 2.42 Å, where Cu had 3 S at 2.29 Å and 1 Se at 2.44 Å. At a charge of 0, with one unpaired electron and 91% of the atoms' spin on one Ni, it has 3 S at 2.22 to 2.27 Å and 1 Se at 2.42 Å, where Cu had 3 S at 2.29 Å and 1 Se at 2.44 Å.", "In HSE06 some of the charge is in a band at a charge of +3, so that state is left out."]}, "run_times": {"this_property": ["Our DFT code, r²SCAN single point (8 atoms, 60 k-points): 10 s on 4 vCPUs (AMD EPYC).", "Our DFT code, HSE06 single point with band energies, 2 runs (8 atoms, 100 k-points): 84 s (bands at 3 k-points) and 1.8 min (bands at 5 k-points) on 16 vCPUs (AMD EPYC).", "Our DFT code, HSE06 single point (8 atoms, 100 k-points): 56 s on 16 vCPUs (AMD EPYC).", "Our DFT code, r²SCAN single point with band energies (8 atoms, 128 k-points, bands at 4 k-points): 15 s on 4 vCPUs (AMD EPYC).", "Our DFT code, r²SCAN DFPT permittivity and Born charges with their ground state (8 atoms, 60 k-points): 2.8 min on 16 vCPUs (AMD EPYC).", "Our DFT code, r²SCAN DFPT Γ-point phonons with their ground state (8 atoms, 60 k-points): 13 min on 16 vCPUs (AMD EPYC).", "pydefect, finite-size charge corrections, 28 runs: 1 to 4 s each on 4 vCPUs, summing to 58 s.", "Our DFT code, HSE06 single point of the perfect supercell for the step to the valence-band top (48 atoms, 1 k-point): 24 s on 16 vCPUs (Intel Xeon).", "Our DFT code, HSE06 single point with band edges for the step to the valence-band top (8 atoms, 125 k-points): 66 s on 16 vCPUs (Intel Xeon).", "Its runs, timed or not, include those on the perfect crystal, and the semilocal search for the defect's structures."]}}